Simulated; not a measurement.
{"formula": "LiSr2LaTe4", "space_group": "P2/m", "property": "relaxed structure and formation energy", "method": {"name": "r²SCAN+rVV10", "program": "dft"}, "notes": ["A learned potential took the relaxation's first steps, and DFT finished it. No distortion of lower symmetry was looked for, except any that an order of spins or orbitals brings, so the crystal may be unstable against one.", "The values with spin–orbit coupling rest on a further run, with no atom moved. All the others leave it out.", "The hull is built from a list of measured and predicted phases of these elements, in the same method. Most of those were relaxed by a learned potential and then loosely by DFT, which in a few left the potential's cell as it was.", "A label such as Sr1 counts that element's sites, in the structure's order.", "Our list of phases has no other structure of this formula, so none was compared.", "The gap in r²SCAN+rVV10 is typically 20 to 30% too narrow, by our tests.", "With spin–orbit coupling a gap in r²SCAN+rVV10 is usually too narrow, so it needn't be nearer the real one than the gap without."], "values": {"formation_energy_eV_per_atom": -1.784, "energy_above_hull_meV_per_atom": 47, "cohesive_energy_eV_per_atom": 4.25, "band_gap_eV": 1.31, "gap_is_direct": true, "least_direct_gap_eV": 1.31, "density_g_per_cm3": 5.0, "volume_Å3_per_atom": 34.54, "magnetic_order": "none", "formation_energy_with_spin_orbit_eV_per_atom": -1.777, "band_gap_with_spin_orbit_eV": 1.08, "least_direct_gap_with_spin_orbit_eV": 1.08, "dimensions_of_bonding": 3, "is_polar": false, "nearest_neighbours_Å": {"Li–Te": 3.14, "La–Te": 3.18, "Sr–Te": 3.28}, "neighbours": {"Li": "6 Te (2 at 3.14 and 4 at 3.21 Å) [LiTe₆ octahedron]", "Sr1": "6 Te (2 at 3.28 and 4 at 3.31 Å) [SrTe₆ octahedron]", "Sr2": "6 Te at 3.33 Å [SrTe₆ octahedron]", "La": "6 Te (2 at 3.18 and 4 at 3.23 Å) [LaTe₆ octahedron]", "Te1": "1 Li at 3.14 Å, 2 La at 3.23 Å and 3 Sr (2 at 3.31 and 1 at 3.33 Å)", "Te2": "1 La at 3.18 Å, 2 Li at 3.21 Å and 3 Sr (1 at 3.28 and 2 at 3.33 Å)"}, "lowest_mixture_of_other_formulas": [{"formula": "SrLa2Te4", "space_group": "I-42d", "share_of_atoms": 0.438, "formation_energy_eV_per_atom": -1.93, "structure_is_by_analogy": true}, {"formula": "SrTe", "space_group": "Fm-3m", "share_of_atoms": 0.375, "formation_energy_eV_per_atom": -2.04, "structure_is_from": "the Materials Project"}, {"formula": "Li2Te", "space_group": "Fm-3m", "share_of_atoms": 0.188, "formation_energy_eV_per_atom": -1.178, "structure_is_from": "the Materials Project"}], "energy_above_that_mixture_meV_per_atom": 47}, "structure": {"cell": {"a": 7.91, "b": 4.638, "c": 7.97, "beta": 109.07}, "sites": [["Li", "1a", 0, 0, 0], ["Sr", "1f", 0, 0.5, 0.5], ["Sr", "1g", 0.5, 0, 0.5], ["La", "1e", 0.5, 0.5, 0], ["Te", "2m", 0.2485, 0, 0.7626], ["Te", "2n", 0.2445, 0.5, 0.2368]], "relaxed_in": "r²SCAN+rVV10", "before_relaxation": {"source": "a calculated one from the Alexandria database", "space_group": "P2/m", "cell": {"a": 7.958, "b": 4.67, "c": 8.014, "beta": 109.03}, "sites": [["Li", "1a", 0, 0, 0], ["Sr", "1f", 0, 0.5, 0.5], ["Sr", "1g", 0.5, 0, 0.5], ["La", "1e", 0.5, 0.5, 0], ["Te", "2m", 0.2492, 0, 0.7644], ["Te", "2n", 0.2446, 0.5, 0.2356]]}}, "notes_on_the_results": {"notes": ["Through its 6 Te, Li shares edges with 2 Li, 6 Sr and 4 La, and corners with 6 Sr. Through its 6 Te, Sr1 shares edges with 4 Li, 6 Sr and 2 La, and corners with 6 La. Through its 6 Te, Sr2 shares edges with 2 Li, 6 Sr and 4 La, and corners with 6 Li. Through its 6 Te, La shares edges with 4 Li, 6 Sr and 2 La, and corners with 6 Sr.", "The formation energy is relative to bcc Li, fcc Sr (ferromagnetic in r²SCAN+rVV10, unlike the real metal; the moments lower that metal by about 8 meV per Sr atom), double hcp La and trigonal Te.", "No moments survive from a start with parallel spins.", "The band gap is direct, at Γ."], "on_the_method": {"known_error": "On compounds with a large volume per atom in our tests, it missed measured formation enthalpies by 0.06 eV per atom and volumes by 1.7% on average. Its competing phases and elements may have used any of our builds. Put on one zero, their energies agreed within 0.13 meV per atom in nine of ten, but about one magnetic run in fifty ended in another state."}}, "run_times": {"relaxation_and_ground_state": ["The learned potential PET-MAD, first guess at the structure, which DFT may not use (8 atoms): 10 s on 4 vCPUs (Intel Xeon).", "r²SCAN+rVV10 single point, 2 runs (8 atoms, 32 k-points): 11 s and 12 s (spin-polarised) on 4 vCPUs (Intel Xeon).", "r²SCAN+rVV10 relaxation (8 atoms, 32 k-points, 5 steps): 27 s on 4 vCPUs (Intel Xeon).", "r²SCAN+rVV10 relaxation (8 atoms, 128 k-points, 3 steps): 11 s on 16 vCPUs (Intel Xeon).", "r²SCAN+rVV10 single point with band energies (8 atoms, 32 k-points, bands at 100 k-points): 8 s on 16 vCPUs (Intel Xeon).", "r²SCAN+rVV10 single point with band energies (8 atoms, 32 k-points, bands at 37 k-points): 18 s on 4 vCPUs (Intel Xeon).", "r²SCAN+rVV10+SOC single point with band energies, 2 runs (8 atoms, 32 k-points): 10 s (bands at 11 k-points) and 12 s (with a search for the band edges over many further k-points) on 16 vCPUs (Intel Xeon).", "Together these used 16 vCPU-minutes."]}}